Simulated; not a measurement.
{"formula": "Ba2Co12Si7", "space_group": "P-6", "property": "orbital make-up of the electronic states", "method": {"name": "r²SCAN, with Löwdin's projections of the states", "program": "our DFT code", "known_error": "In our tests on 61 crystals, our DFT code and VASP agreed within 0.05 eV on a centre and 1 point on a share nine times in ten, but another choice of orbitals often changes a share by 10 to 60% of itself, and typically moves a centre by 0.1 eV, or by 0.3 for an early metal's d and 0.7 for a metal's p."}, "notes": ["Our DFT code projects the states on free atoms' orbitals, made orthogonal by Löwdin's method, and our own script averages over energy, so counts and shares are approximate.", "A shell's centre is the mean energy of the middle 80% of its filled states, over all its element's atoms, and its marks are the means around their 10% and 90% points. Its count includes its share of the bonds, so a formally empty shell has one too.", "Energies are from the Fermi level, and states are counted down to −12 eV, or −17 for Ba 5p and Si 3p. A shell may have gaps between its marks, so its centre is a mean and needn't be a level. Weight in a distant band can pull a mark far out, and the centre too.", "Densities of states are of both spins, and are converged to about 5%, except beside narrow peaks and in dips. Those at the Fermi level are averaged over about 0.1 eV, so beside a steep edge they take in its tail.", "The rest of the states lies in shells that aren't named, such as most elements' outer s, or in no orbital, as between the atoms. Most metals' empty p shells aren't projected on, so their neighbours' counts and shares take in part of that weight.", "The empty d shell of Ba is projected on for the shares, and not for the counts.", "The d shell of Ba is wide enough to take in part of the neighbours' states, so its weight at the Fermi level can be too high.", "These states are calculated without spin–orbit coupling, which would split Ba 5p.", "The remaining notes are on the crystal's structure and ground state.", "r²SCAN puts the magnetic metals Cr, Fe and Co too low in energy beside many of their compounds, so one that has been made can seem unstable, most of all where that element is among its competing phases.", "r²SCAN can give a metal moments that are too large, or that the real one lacks, and can choose the wrong order."], "values": {"filled_shells": {"Ba 5p": {"electrons_per_atom": 5.9, "centre_eV": -12.7, "lower_mark_eV": -13.3, "upper_mark_eV": -8.9}, "Co 3d": {"electrons_per_atom": 8.0, "centre_eV": -1.92, "lower_mark_eV": -4.0, "upper_mark_eV": -0.6}, "Si 3p": {"electrons_per_atom": 3.1, "centre_eV": -3.83, "lower_mark_eV": -6.8, "upper_mark_eV": -1.4}}, "states_at_the_fermi_level_per_eV_per_atom": 0.66, "mean_states_per_eV_per_atom_in_ranges_from_the_fermi_level": {"−1.5 to 0 eV": 1.42, "−0.3 to 0 eV": 0.71, "0 to 0.3 eV": 0.62, "0 to 1.5 eV": 0.61}, "shares_at_the_fermi_level_percent": {"Co 3d": 68, "Si 3p": 15, "Ba 5d": 7, "the rest": 10}, "states_at_the_fermi_level_per_eV_per_atom_of_its_element": {"Ba 5d": 0.49, "Co 3d": 0.78, "Si 3p": 0.3}}, "structure": {"cell": {"a": 9.294, "c": 3.785}, "sites": [["Ba", "1a", 0, 0, 0], ["Ba", "1d", "1/3", "2/3", 0.5], ["Co", "3j", 0.1074, 0.3874, 0], ["Co", "3j", 0.3974, 0.1914, 0], ["Co", "3k", 0.0367, 0.7518, 0.5], ["Co", "3k", 0.5746, 0.139, 0.5], ["Si", "1e", "2/3", "1/3", 0], ["Si", "3j", 0.0355, 0.6102, 0], ["Si", "3k", 0.2867, 0.0368, 0.5]], "relaxed_in": "r²SCAN", "starting_structure": "a guess, made by putting other elements into a known structure and scaling its cell"}, "ground_state": {"method": "r²SCAN", "program": "our DFT code", "energy_above_hull_meV_per_atom": 207, "magnetic_order": "ferromagnetic"}, "notes_on_the_results": {"notes": ["Within 1.5 eV of the Fermi level the density of states, per eV and atom and averaged over about 0.1 eV, is highest (2.14) at −1.00 eV. It stays above half of that from −2.28 to −0.53 eV, which reaches beyond those 1.5 eV. Within 1.5 eV of the Fermi level it is lowest (0.39) at the upper end of that range."]}, "run_times": {"this_property": ["Our DFT code, r²SCAN single point with density of states, 2 runs (21 atoms, 225 k-points, 1,088-point k-mesh for the density of states, spin-polarised): 5.8 to 6.4 min each on 16 vCPUs (Intel Xeon).", "Of these, the runs added for the analysis of the shells (methods run: r²SCAN) used 1.7 vCPU-hours.", "Of these, the runs added for the analysis of the Fermi level (methods run: r²SCAN) used 92 vCPU-minutes.", "A calculation may also rest on runs that weren't added for it."]}}